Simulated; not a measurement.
{"molecule": "nBuSH", "what": "The cross section and rate for the ionisation of 1-butanethiol by electrons, with its polarisability, in the gas", "formula": "C4H10S", "smiles": "CCCCS", "about": "Each species is calculated as one molecule in vacuum, in its lowest form found. Molecules are chosen to fill series, and some have never been made.", "series": ["The ions of the thiols RSH, in the gas"], "method": {"structure": "The lowest form found of the neutral, a singlet, from starts that the learned potential OrbMol-v2 proposed. It was relaxed in ωB97X-D3(BJ), in PySCF.", "cross_section": "The binary-encounter-Bethe (BEB) model of Kim and Rudd (Phys. Rev. A 50, 3954), a formula with no fitted constant, on the binding and kinetic energies of Hartree–Fock orbitals from PySCF 2.15.1. Those are in def2-TZVP. The level with the largest share (96%) of the orbital that ωB97X-D3(BJ)'s ion lacks is moved to ωB97M-V's vertical ionisation energy, as is any that lies above that, and the others keep Hartree–Fock's energies, which are often too deep. The rates depend strongly on those levels, so they're rougher than the peak. It's the total over all the ions that a collision gives, but leaves out excitation followed by autoionisation. Orbitals of like energies are listed together. Atoms beyond Ne have that basis uncontracted, and SBKJC core potentials, after Huo and Kim (Chem. Phys. Lett. 319, 576). Ionisation from those cores is left out.", "on_G₀W₀'s_levels": "The same sum, on ωB97X-D3(BJ)'s orbitals in that basis, with their binding energies from PySCF's G₀W₀ (density-fitted, by analytic continuation), and with no level moved. Each estimates a band of the photoelectron spectrum, without spin–orbit coupling, though beyond about 20 eV a real band often breaks up into satellites. Levels that DFT puts deeper than 40 eV only keep DFT's energies, and are marked so. A level's make-up is Löwdin's, in the free atoms' orbitals.", "dipole_and_polarisability": "ωB97M-V without its VV10 term, in PySCF, with all electrons in x2c-TZVPPall and diffuse functions. The polarisability is the electronic part alone, from the dipole in small static fields."}, "checks_against_measurements": ["On 13 measured peak cross sections of main-group molecules (etchants, CO2 and halides of Si, Ga, Ge and Sn), BEB on Hartree–Fock's levels is off by a mean of 1.54 Å² (20.6%), and it misses the limits that were set beforehand (20% in values, 50% in their differences, and 85% of those with the right sign). Its mean signed error is -9.8%, and its largest is 3.71 Å². Its differences between related molecules are 38% off, and 10 of the 11 that are clearly not zero have the right sign. On those 13, BEB on G₀W₀'s levels is off by 22.7%, and misses the limits too. On 7 more (alcohols, oxides of nitrogen and C2H2), which are too few to judge, the two are off by 12.5% and 20.6%, or 16.1% and 19.5% with a rough value for SiMe4.", "The rates, and the cross sections away from the peak, aren't checked.", "On 240 measured photoelectron bands up to 20 eV, of 50 small closed-shell molecules with no metal (matched in order), G₀W₀ is off by a mean of 0.24 eV (1.6%) and at most 1.0 eV, which passes the limit of 3% that was set beforehand. On 58 measured first bands of closed shells, many with heavy atoms, G₀W₀ is off by a mean of 0.15 eV (1.3%) and at most 0.5 eV, which passes the limit of 3% that was set beforehand. Radicals' aren't checked.", "On 16 measured polarisabilities (of hydrides, halides, three metallocenes and OsO4), ωB97M-V is off by a mean of 0.31 Å³ (3.6%), which passes the limit of 6% that was set beforehand, as do its trends. It had no case like this one, so this counts as unchecked."], "vertical_ionisation_energy_eV": {"ωB97M-V": 9.13, "PBE0-D3(BJ)": 8.97, "r²SCAN-D4": 8.87, "B2GP-PLYP-D3(BJ)": 9.06, "CCSD(T)": 9.19}, "Hartree–Fock_orbitals_[binding_eV,kinetic_eV,electrons]": [[9.6, 21.1, 2, "moved to the ionisation energy"], [11.9, 25.9, 2], [12.9, 30.8, 4], [13.3, 31.3, 2], [13.6, 27.4, 2], [14.9, 26.0, 2], [15.2, 26.0, 2], [16.1, 27.9, 2], [16.8, 24.8, 2], [17.3, 23.1, 2], [21.4, 30.5, 2], [22.9, 31.5, 2], [25.3, 27.6, 2], [27.8, 29.2, 2], [29.7, 31.4, 2], [305.6, 435.9, 8]], "BEB_cross_section_Å²": {"10 eV": 0.182, "12 eV": 0.613, "15 eV": 1.97, "20 eV": 5.24, "30 eV": 10.0, "50 eV": 13.9, "70 eV": 14.6, "100 eV": 14.1, "200 eV": 11.0, "500 eV": 6.34, "1000 eV": 3.81}, "its_peak": {"eV": 72, "Å²": 14.6}, "BEB_rate_coefficient_for_Maxwellian_electrons_m³_per_s": {"kT = 2 eV": {"value": 3.7e-16, "with_the_methods'_highest_and_lowest_ionisation_energies": [3.6e-16, 4.2e-16]}, "kT = 3 eV": {"value": 2.9e-15, "with_the_methods'_highest_and_lowest_ionisation_energies": [2.9e-15, 3.1e-15]}, "kT = 5 eV": {"value": 1.9e-14, "with_the_methods'_highest_and_lowest_ionisation_energies": [1.9e-14, 2e-14]}, "kT = 10 eV": {"value": 1e-13, "with_the_methods'_highest_and_lowest_ionisation_energies": [1e-13, 1e-13]}}, "on_G₀W₀'s_levels": {"G₀W₀_levels_[binding_eV,kinetic_eV,electrons,make-up]": [[9.3, 21.6, 2, "90% S 3p"], [11.5, 27.1, 2, "39% S 3p, 31% C 2p"], [12.2, 31.3, 4, "58% C 2p, 32% H 1s"], [12.6, 31.6, 2, "63% C 2p, 27% H 1s"], [13.0, 28.4, 2, "47% C 2p, 39% H 1s"], [14.2, 26.4, 4, "52% C 2p, 30% H 1s"], [15.0, 28.5, 2, "73% C 2p"], [15.6, 25.0, 2, "57% C 2p, 26% H 1s"], [16.2, 23.5, 2, "65% C 2p, 26% H 1s"], [19.3, 31.2, 2, "34% H 1s, 31% C 2p"], [20.5, 33.0, 2, "34% C 2s, 31% H 1s"], [22.2, 29.0, 2, "31% C 2s, 24% S 3s"], [24.3, 29.4, 2, "43% C 2s, 21% H 1s"], [25.6, 30.8, 2, "56% C 2s, 22% H 1s"], [279.7, 435.5, 8, "99% C 1s", "DFT's"]], "BEB_cross_section_Å²": {"10 eV": 0.148, "12 eV": 0.606, "15 eV": 2.35, "20 eV": 6.07, "30 eV": 11.4, "50 eV": 15.4, "70 eV": 16.1, "100 eV": 15.4, "200 eV": 11.9, "500 eV": 6.83, "1000 eV": 4.1}, "its_peak": {"eV": 69, "Å²": 16.1}, "BEB_rate_coefficient_for_Maxwellian_electrons_m³_per_s": {"kT = 2 eV": 4.1e-16, "kT = 3 eV": 3.3e-15, "kT = 5 eV": 2.2e-14, "kT = 10 eV": 1.1e-13}, "agreement": "Its first level, at 9.25 eV, is 1% above ωB97M-V's vertical ionisation energy. Its peak is 10% above that on Hartree–Fock's levels, and its rate at kT = 3 eV is 13% above theirs."}, "in_ωB97M-V": {"dipole_moment_D": 1.51, "mean_polarisability_Å³": 11.0}, "atoms_in_ωB97X-D3(BJ)_Å": "C 0.000 0.000 0.000; C 1.194 -0.952 -0.043; C 2.468 -0.330 0.527; C 3.688 -1.250 0.492; S 4.252 -1.711 -1.168; H -0.906 -0.472 -0.410; H 0.198 0.911 -0.589; H -0.225 0.316 1.032; H 0.959 -1.871 0.524; H 1.382 -1.273 -1.080; H 2.293 -0.034 1.577; H 2.702 0.602 -0.018; H 4.531 -0.808 1.043; H 3.458 -2.211 0.980; H 4.604 -0.478 -1.568", "run_times": ["ωB97X-D3(BJ) relaxations of a neutral species, with its vibrations, and its single points in four functionals and with spin–orbit coupling, and its ions at that structure, its Hartree–Fock orbitals and its dipole in small fields, in PySCF (15 atoms): 403 s on 4 vCPUs (AMD EPYC).", "ωB97X-D3(BJ) single points of a neutral and its cation, with the neutral's Hartree–Fock orbitals and G0W0 levels, in PySCF (15 atoms): 76 s on 4 vCPUs (AMD EPYC)."]}